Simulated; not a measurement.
{"fragment": "Ti(CH3CH(CH3)O)", "formula": "TiC3H7O", "face": "C54-TiSi₂(131)", "about": "Part of a network of reactions for the thermal atomic layer deposition of TiSi2 on itself. The slab was cut from the crystal at rev-vdW-DF2's lattice (a = 4.805, b = 8.267, c = 8.541 Å), and is 7.5 Å thick, with its lowest 50% of atoms held and Si and Ti outermost. In rev-vdW-DF2 its surface energy is 10% above that of the lowest face that was tried, (111), at chemical potentials midway between those of the film's equilibria with its two neighbouring solids. In rev-vdW-DF2's tests of this slab with Cl, CO and an adatom, a finer k-mesh than the energies' moved an energy of adsorption by up to 0.01 eV (0.8%), a wider cell (where the site was the same) by 0.008 eV (0.5%), and more held layers by 0.01 eV (0.7%), where the percentages are of those energies' mean size. By rev-vdW-DF2's static energies this ending would take up more Si even at the film's Si-poor limit, so a lone fragment here binds to a face that would probably be partly covered. The film is taken to be this form of the crystal, though it may grow in another, or be amorphous.", "method": "Plane-wave PAW DFT. rev-vdW-DF2 made the structures and vibrations, from starts that learned potentials proposed, and r²SCAN+rVV10, optB88-vdW and RPBE are single points on those structures. optB88-vdW is close kin to rev-vdW-DF2, so their agreement shows little, and RPBE has no dispersion, so it binds large fragments too weakly. A star marks what is adsorbed. Each fragment is alone in its cell on a clean face, where a film that grows is crowded and rough. Energies are electronic, with no zero-point energy unless they say so. The slab is Ti24Si48, with its lowest 36 atoms held, in a cell of 1.11 nm² by 25 Å, with a dipole correction. Its k-mesh is 2×2 shifted for structures and 3×3 shifted for energies, which are extrapolated from a Gaussian smearing of 0.2 eV. Each energy had a search for lower electronic states. rev-vdW-DF2's also tested for a magnet, and the other methods have spin only where it found one. Free molecules and solids were relaxed in rev-vdW-DF2 too, in cells and meshes of their own, and each method has one cutoff for them and the slab. Atoms count as bonded within 1.22 times the sum of their covalent radii plus 0.1 Å, and hollows of different stacking aren't told apart. Wavenumbers are with the slab held still, so by the reduced mass the stretch of a bond to one of its atoms is too low, by up to about half where that atom is much the lighter.", "search": "The learned potential PET-MAD relaxed 112 starts, which were made by docking it at random sites. It then tried 96 changes to the lowest. Another learned potential relaxed 144 more starts. DFT relaxed 5 of the proposed structures.", "known_errors": ["Against 9 binding energies of H, O and small molecules on Ru, Rh and Ir, derived from measurements, the mean absolute error was 0.33 eV (29% of the mean size) in rev-vdW-DF2, 0.49 (43%) in r²SCAN+rVV10, 0.33 (29%) in optB88-vdW and 0.29 (25%) in RPBE. In rev-vdW-DF2, all of them were too strong. RPBE's error is mostly that of NH₃ and two alkanes, which it binds too weakly or not at all. In rev-vdW-DF2, 7 differences between them of over 0.2 eV (0.61 on average) were 25% off, and 100% had the right sign. So rev-vdW-DF2 missed our pass mark (0.2 eV and 25%, with differences under 50% off and 85% right in sign). Trends between faces are barely tested. No measured case had a halogen, a precursor or a large ligand, or was on Mo or a compound.", "In all 26 whole reactions that were checked against tabulated enthalpies (of metal halides, carbonyls and RuO₄), all four methods put the way from the gaseous precursor to the film too far uphill, by a mean 1.6 to 1.9 eV a molecule (47% to 57% of the mean size). Their spread doesn't show this error, and how it's shared among the steps is unknown.", "A random 75 early fragments were searched again, about three times as hard and from another seed. In rev-vdW-DF2 that found a state over 0.1 eV lower (3% of a mean formation energy) in 6 of them, by at most 0.8 eV. The larger ones among them had had about 50 to 65 starts on PET-MAD, where later ones have 112."], "formation_energy_eV": {"reaction": "Ti(solid) + 3 CH4(g) + H2O(g) → Ti(CH3CH(CH3)O)* + 3.5 H2(g)", "rev-vdW-DF2": -0.17, "r²SCAN+rVV10": -0.08, "optB88-vdW": -0.31, "RPBE": 1.06, "range": "1.37 eV, 338% of their mean size (0.23 eV without RPBE)", "signs": "differ, but only by RPBE's"}, "in_rev-vdW-DF2": {"bonded": "Ti to 4 Si and 2 Ti; O to 1 Ti", "bonds_to_the_slab_Å": {"Ti1–Si(s)": [2.32, 2.58, 2.82, 3.01], "Ti1–Ti(s)": [2.93, 3.01], "O12–Ti(s)": [2.02]}, "own_bonds_Å": {"C2–C6": 1.52, "C6–C8": 1.52, "Ti1–O12": 1.99, "C6–O12": 1.45}, "bader_charge_e": 0.52, "bader_charges_e": {"Ti1": 1.19, "C2": -0.01, "C6": 0.47, "C8": 0.02, "O12": -1.16}, "work_function_eV": {"clean": 4.38, "with_it": 3.54}, "d_band_centre_of_the_bonded_atoms_when_clean_eV": 1.09, "largest_move_of_a_slab_atom_Å": 0.47, "wavenumbers_cm-1": "35 55 68 122 142 169 196 236 275 295 302 390 518 529 816 898 913 915 1082 1122 1148 1296 1317 1341 1361 1422 1430 1441 1457 2868 2870 2936 2960 3007 3012 3015", "poses_and_their_eV_above_it_on_the_structures_mesh": [["Ti to 4 Si and 2 Ti; O to 1 Ti", 0.0], ["Ti to 3 Si and 2 Ti; O to 1 Ti", 0.06], ["Ti to 3 Si and 1 Ti; C to 1 Ti", 0.2]], "structure_Å": "Ti1 0.00 0.00 1.30; C2 1.68 -0.28 3.79; H3 1.69 0.64 3.17; H4 0.69 -0.39 4.28; H5 2.43 -0.13 4.58; C6 2.00 -1.51 2.95; H7 2.98 -1.38 2.46; C8 1.99 -2.80 3.76; H9 2.77 -2.77 4.54; H10 2.21 -3.66 3.10; H11 1.02 -2.96 4.23; O12 1.00 -1.61 1.91; Ti(s) -2.10 0.94 -0.64; Si(s) 0.37 -0.29 -0.97; Si(s) 1.92 1.66 0.07; Si(s) -1.71 -1.49 0.09; Ti(s) 0.96 -2.49 0.09; Si(s) -0.48 2.72 0.09"}, "run_times": ["a search for a fragment's poses with the learned potential PET-MAD (84 atoms): 1,072 s on 16 vCPUs (Intel Xeon).", "relaxations with a learned potential, and not DFT (84 atoms): 38 s on one shared H100.", "rev-vdW-DF2 relaxation of a slab, 6 runs (72 to 84 atoms): 31 to 779 s each on 16 vCPUs (AMD EPYC, Intel Xeon).", "rev-vdW-DF2 single point on a slab, with a search for lower electronic states, 4 runs (72 to 84 atoms): 14 to 400 s each on 16 vCPUs (AMD EPYC, Intel Xeon).", "r²SCAN+rVV10 single point on a slab, with a search for lower electronic states, 2 runs (72 to 84 atoms): 104 to 114 s each on 16 vCPUs (AMD EPYC).", "optB88-vdW single point on a slab, with a search for lower electronic states, 2 runs (72 to 84 atoms): 30 to 31 s each on 16 vCPUs (AMD EPYC).", "RPBE single point on a slab, with a search for lower electronic states, 2 runs (72 to 84 atoms): 40 to 59 s each on 16 vCPUs (Intel Xeon).", "rev-vdW-DF2 force constants of an adsorbate by finite differences in the DFT code, 2 runs (84 atoms): 423 to 1,007 s each on 16 vCPUs (AMD EPYC, Intel Xeon)."]}